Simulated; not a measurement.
{"series": "Core levels of the products of the adsorption of fluorinating gases on amorphous SiO₂ with 4.1 Si–CH₃ per nm²", "what_changes": "the gas", "about": "These values are gathered from the members' own records, and the series may have further members that aren't given here. A pair of members is compared in the methods that have both. The methods disagree on it if two put it in opposite orders, each by more than any stated margin, and it's otherwise too close to tell if one is within that margin. Signs are counted likewise. A percentage is null where the mean size is within the margin. Agreement between methods doesn't show that they're right.", "quantities": [{"quantity": "F 1s binding energy from the clean face's vacuum level, in eV", "methods_and_checks": ["Plane-wave PAW DFT in VASP 6.6.1, as the difference of total energies with and without a core hole, corrected on a surface for the hole's periodic images. Each functional takes the same structure, which r²SCAN+rVV10 in our DFT code relaxed, mostly from a learned potential's proposal. Each element's binding energies are tied to one measured line, so the functionals' agreement on their size shows little, and it's their changes between members that test them. The runs have a frozen core, and on our test molecules r²SCAN's 2p shifts of Al, Si, P and S were on average 6 to 7% larger than all-electron PySCF's, by up to 0.6 eV, and some metals' were off by as large a share or more. A small shift whose initial- and final-state parts nearly cancel can be off by a larger one. A member with unlike atoms of an element gives the sort that its note names. Unless the quantity names an element, that atom can be of another element from one member to the next, as the one that binds comes first. Outside metals each face has its own zero, its vacuum level, so a change of binding energy between faces includes that of their potentials, and spectra wouldn't show it as it stands. Members can differ in their site and coverage, and their own records have the known errors."], "members": [{"member": "F2", "note": "1s of F, bonded to Si of the surface; its sort is unchecked against measurements", "r²SCAN": 691.66, "HSE06": 691.59, "PBEsol": 691.6}, {"member": "NF3", "note": "1s of F, bonded to Si of the surface; its sort is unchecked against measurements", "r²SCAN": 691.93, "HSE06": 691.86, "PBEsol": 691.83}, {"member": "ClF3", "note": "1s of F, bonded to Si of the surface; its sort is unchecked against measurements", "r²SCAN": 692.27, "HSE06": 692.23, "PBEsol": 692.21}, {"member": "XeF2", "note": "1s of F, bonded to Si of the surface; its sort is unchecked against measurements", "r²SCAN": 691.61, "HSE06": 691.53, "PBEsol": 691.54}], "agreement": {"margin": 0.1, "all methods": {"on_each_member's_sign": {"agree": 4, "disagree": 0}, "on_each_pair's_order": {"agree": 5, "disagree": 0, "too_close_to_tell": 1}}, "HSE06 against r²SCAN": {"on_each_member's_sign": {"agree": 4, "disagree": 0}, "on_each_pair's_order": {"agree": 5, "disagree": 0, "too_close_to_tell": 1}, "mean_difference": -0.065, "mean_absolute_difference_as_percent_of_the_mean_size": 0.0, "mean_absolute_difference_in_changes_between_members_as_percent_of_their_mean_size": 5.3}, "PBEsol against r²SCAN": {"on_each_member's_sign": {"agree": 4, "disagree": 0}, "on_each_pair's_order": {"agree": 5, "disagree": 0, "too_close_to_tell": 1}, "mean_difference": -0.0725, "mean_absolute_difference_as_percent_of_the_mean_size": 0.0, "mean_absolute_difference_in_changes_between_members_as_percent_of_their_mean_size": 5.8}}}, {"quantity": "shift of the named atom's line from the free molecule's, in eV", "methods_and_checks": ["Plane-wave PAW DFT in VASP 6.6.1, as the difference of total energies with and without a core hole, corrected on a surface for the hole's periodic images. Each functional takes the same structure, which r²SCAN+rVV10 in our DFT code relaxed, mostly from a learned potential's proposal. Each element's binding energies are tied to one measured line, so the functionals' agreement on their size shows little, and it's their changes between members that test them. The runs have a frozen core, and on our test molecules r²SCAN's 2p shifts of Al, Si, P and S were on average 6 to 7% larger than all-electron PySCF's, by up to 0.6 eV, and some metals' were off by as large a share or more. A small shift whose initial- and final-state parts nearly cancel can be off by a larger one. A member with unlike atoms of an element gives the sort that its note names. Unless the quantity names an element, that atom can be of another element from one member to the next, as the one that binds comes first. Outside metals each face has its own zero, its vacuum level, so a change of binding energy between faces includes that of their potentials, and spectra wouldn't show it as it stands. Members can differ in their site and coverage, and their own records have the known errors."], "members": [{"member": "F2", "note": "1s of F, bonded to Si of the surface; counted from free F2's F bonded to F; its sort is unchecked against measurements", "r²SCAN": -5.09, "HSE06": -5.14, "PBEsol": -5.25}, {"member": "NF3", "note": "1s of F, bonded to Si of the surface; counted from free NF3's F bonded to N; its sort is unchecked against measurements", "r²SCAN": -2.86, "HSE06": -2.99, "PBEsol": -2.95}, {"member": "ClF3", "note": "1s of F, bonded to Si of the surface; counted from free ClF3's F bonded to Cl (the mean of 3 such atoms, at 693.16 eV in r²SCAN, which lie from 692.35 to 694.77); its sort is unchecked against measurements", "r²SCAN": -0.89, "HSE06": -0.89, "PBEsol": -0.96}, {"member": "XeF2", "note": "1s of F, bonded to Si of the surface; counted from free XeF2's F bonded to Xe; its sort is unchecked against measurements", "r²SCAN": 0.27, "HSE06": 0.31, "PBEsol": 0.08}], "agreement": {"margin": 0.1, "all methods": {"on_each_member's_sign": {"agree": 3, "disagree": 0, "too_close_to_tell": 1}, "on_each_pair's_order": {"agree": 6, "disagree": 0}}, "HSE06 against r²SCAN": {"on_each_member's_sign": {"agree": 4, "disagree": 0}, "on_each_pair's_order": {"agree": 6, "disagree": 0}, "mean_difference": -0.035, "mean_absolute_difference_as_percent_of_the_mean_size": 2.4, "mean_absolute_difference_in_changes_between_members_as_percent_of_their_mean_size": 3.1}, "PBEsol against r²SCAN": {"on_each_member's_sign": {"agree": 3, "disagree": 0, "too_close_to_tell": 1}, "on_each_pair's_order": {"agree": 6, "disagree": 0}, "mean_difference": -0.128, "mean_absolute_difference_as_percent_of_the_mean_size": 5.6, "mean_absolute_difference_in_changes_between_members_as_percent_of_their_mean_size": 2.4}}}, {"quantity": "shift from the substrate's own line, of a surface atom that the species has changed, in eV", "methods_and_checks": ["Plane-wave PAW DFT in VASP 6.6.1, as the difference of total energies with and without a core hole, corrected on a surface for the hole's periodic images. Each functional takes the same structure, which r²SCAN+rVV10 in our DFT code relaxed, mostly from a learned potential's proposal. Each element's binding energies are tied to one measured line, so the functionals' agreement on their size shows little, and it's their changes between members that test them. The runs have a frozen core, and on our test molecules r²SCAN's 2p shifts of Al, Si, P and S were on average 6 to 7% larger than all-electron PySCF's, by up to 0.6 eV, and some metals' were off by as large a share or more. A small shift whose initial- and final-state parts nearly cancel can be off by a larger one. A member with unlike atoms of an element gives the sort that its note names. Unless the quantity names an element, that atom can be of another element from one member to the next, as the one that binds comes first. Outside metals each face has its own zero, its vacuum level, so a change of binding energy between faces includes that of their potentials, and spectra wouldn't show it as it stands. Members can differ in their site and coverage, and their own records have the known errors."], "members": [{"member": "F2", "note": "2p3/2 of surface Si bonded to 2 O and C, and to F of the species; its sort is unchecked against measurements", "r²SCAN": -0.37, "HSE06": -0.35, "PBEsol": -0.31}, {"member": "NF3", "note": "2p3/2 of surface Si bonded to 3 O, and to F of the species; its sort is unchecked against measurements", "r²SCAN": 0.46, "HSE06": 0.48, "PBEsol": 0.44}, {"member": "ClF3", "note": "2p3/2 of surface Si bonded to 3 O, and to F of the species; its sort is unchecked against measurements", "r²SCAN": 0.54, "HSE06": 0.57, "PBEsol": 0.54}, {"member": "XeF2", "note": "2p3/2 of surface Si bonded to 2 O and C, and to F of the species; its sort is unchecked against measurements", "r²SCAN": -0.27, "HSE06": -0.25, "PBEsol": -0.21}], "agreement": {"margin": 0.1, "all methods": {"on_each_member's_sign": {"agree": 4, "disagree": 0}, "on_each_pair's_order": {"agree": 4, "disagree": 0, "too_close_to_tell": 2}}, "HSE06 against r²SCAN": {"on_each_member's_sign": {"agree": 4, "disagree": 0}, "on_each_pair's_order": {"agree": 4, "disagree": 0, "too_close_to_tell": 2}, "mean_difference": 0.0225, "mean_absolute_difference_as_percent_of_the_mean_size": 5.5, "mean_absolute_difference_in_changes_between_members_as_percent_of_their_mean_size": 0.9}, "PBEsol against r²SCAN": {"on_each_member's_sign": {"agree": 4, "disagree": 0}, "on_each_pair's_order": {"agree": 4, "disagree": 0, "too_close_to_tell": 2}, "mean_difference": 0.025, "mean_absolute_difference_as_percent_of_the_mean_size": 8.5, "mean_absolute_difference_in_changes_between_members_as_percent_of_their_mean_size": 8.7}}}]}